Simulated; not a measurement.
{"formula": "KTl3F6", "space_group": "I4/m", "property": "effective masses", "method": {"name": "r²SCAN without spin–orbit coupling or phonons, as the bare bands' conductivity masses, averaged over each edge's carriers at 300 K", "program": "The DFT code and BoltzTraP2 26.3.1", "known_error": "In our tests against HSE06 with spin–orbit coupling, r²SCAN's mean masses were 8% off for the electrons of 12 semiconductors and 13% off for the holes of nine, which were mostly too light."}, "notes": ["A carrier's mass is the harmonic mean over directions.", "The distance to the next band is the least at one k-point, among the states within 0.1 eV of the edge.", "Spin–orbit coupling on its heavy atoms can change the masses markedly.", "Coordinates of k are in the reciprocal axes of the conventional cell.", "The remaining notes are on the crystal's structure and ground state.", "The gap of a halide in r²SCAN is typically 25 to 35% too narrow, by our tests."], "structure": {"cell": {"a": 6.38, "c": 9.404}, "sites": [["K", "2a", 0, 0, 0], ["Tl", "2b", 0, 0, 0.5], ["Tl", "4d", 0, 0.5, 0.25], ["F", "4e", 0, 0, 0.2693], ["F", "8h", 0.1932, 0.353, 0]], "relaxed_in": "r²SCAN", "starting_structure": "a calculated one from the Open Quantum Materials Database"}, "values": {"electron_mass_mₑ": 1.1, "electron_masses_by_direction_mₑ": {"in the ab plane": 0.92, "along c": 1.6}, "electron_density_of_states_mass_mₑ": 1.8, "effective_density_of_conduction_states_at_300_K_per_cm3": 6.2e+19, "conduction_bottom_at": "zone-boundary point k = (0.5, 0.5, 0)", "distance_to_the_next_conduction_band_eV": 1.22, "hole_mass_mₑ": 2.2, "hole_masses_by_direction_mₑ": {"in the ab plane": 3.2, "along c": 1.4}, "hole_density_of_states_mass_mₑ": 3.6, "effective_density_of_valence_states_at_300_K_per_cm3": 1.7e+20, "valence_top_at": "zone-boundary point k = (0.5, 0.5, 0)", "distance_to_the_next_valence_band_eV": 0.25}, "ground_state": {"method": "r²SCAN", "program": "dft", "energy_above_hull_meV_per_atom": 17, "magnetic_order": "none"}, "notes_on_the_results": {"notes": ["The remaining notes are on the crystal's structure and ground state.", "Another structure of this formula, one from Alexandria in space group P2_1/c, lies 10 meV per atom below the crystal."]}, "run_times": {"this_property": ["r²SCAN single point with band energies (10 atoms, 4×4×4 k-mesh, bands at 48 k-points): 9 s on 4 vCPUs (Intel Xeon).", "r²SCAN single point with band energies, 4 runs (10 atoms, 4×4×4 k-mesh): from 7 s (bands at 259 k-points) to 13 s (bands at 320 k-points) on 16 vCPUs (Intel Xeon), summing to 38 s.", "BoltzTraP2, band interpolation and Boltzmann transport (10 atoms, 3 bands, 548 irreducible k-points): 7 s on 4 vCPUs (AMD EPYC).", "Together these used 11 vCPU-minutes."]}}